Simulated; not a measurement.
{"formula": "In2Si2O7", "space_group": "Fd-3m", "property": "electronic permittivity and Born charges", "method": {"name": "HSE06 perturbation theory, with the ions held, on the structure from r²SCAN", "program": "dft", "known_error": "In our tests of HSE06 on 19 crystals without moments, the electronic permittivity was typically 2% from the measured one, and at worst 35% too low."}, "notes": ["The indices and the reflectance, at normal incidence, hold well below the gap and above the vibrations, and the polarisability is by Clausius and Mossotti's relation.", "Tensors have x along a and y in the plane of a and b, and a Born tensor is that of the atom at its site's listed position, with a row for each direction of the field. An element's sites are numbered in the structure's order.", "The structure's stability wasn't tested in HSE06.", "The remaining notes are on the crystal's structure and ground state.", "A real form can lie above another if it is made at high pressure or temperature. DFT can also misrank two forms, as r²SCAN puts rutile above anatase, and hcp Co above bcc.", "The gap in r²SCAN is typically 20 to 30% too narrow, by our tests."], "caution": "The crystal's structure or ground state is in some doubt; see the notes after the results.", "values": {"electronic_permittivity": 3.76, "refractive_index": 1.94, "principal_refractive_indices": [1.939, 1.939, 1.939], "birefringence": 0.0, "reflectance_below_the_gap": 0.102, "electronic_polarisability_Å3_per_formula_unit": 12.0, "electronic_permittivity_tensor": [[3.76, 0, 0], [0, 3.76, 0], [0, 0, 3.76]], "born_charges_e": [{"site": "In", "mean": 3.55, "tensor": [[3.55, -0.12, -0.12], [-0.12, 3.55, -0.12], [-0.12, -0.12, 3.55]]}, {"site": "Si", "mean": 3.98, "tensor": [[3.98, -0.2, -0.2], [-0.2, 3.98, -0.2], [-0.2, -0.2, 3.98]]}, {"site": "O1", "mean": -2.13}, {"site": "O2", "mean": -2.16, "tensor": [[-2.04, 0, 0], [0, -2.22, -0.38], [0, -0.38, -2.22]]}]}, "structure": {"origin_choice": 2, "cell": {"a": 9.432}, "sites": [["In", "16c", 0, 0, 0], ["Si", "16d", 0.5, 0.5, 0.5], ["O", "8a", 0.125, 0.125, 0.125], ["O", "48f", 0.4289, 0.125, 0.125]], "relaxed_in": "r²SCAN", "starting_structure": "a measured one from the Crystallography Open Database"}, "ground_state": {"method": "r²SCAN", "program": "dft", "energy_above_hull_meV_per_atom": 113, "magnetic_order": "none"}, "notes_on_the_results": {"notes": ["The remaining notes are on the crystal's structure and ground state.", "The crystal lies 113 meV per atom above another structure of this formula, a measured one (COD 8101227) in space group C2/m."]}, "run_times": {"this_property": ["HSE06 single point (22 atoms, 16 k-points): 28 s on 16 vCPUs (AMD EPYC).", "HSE06 DFPT permittivity and Born charges with their ground state (22 atoms, 16 k-points, 32-point k-mesh for the field's response in a reduced basis, 2×2×2 k-mesh for the exact exchange in that response): 14 min on 16 vCPUs (AMD EPYC).", "Together these used 4.0 vCPU-hours."]}}